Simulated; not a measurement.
{"formula": "SrCaB5O9Cl·H2O", "space_group": "P1", "property": "effective masses", "method": {"name": "r²SCAN without spin–orbit coupling or phonons, as the bare bands' conductivity masses, averaged over each edge's carriers at 300 K", "program": "The DFT code and BoltzTraP2 26.3.1", "known_error": "We have no test on bands as narrow as its holes', whose masses depend strongly on the functional, and whose real carriers often hop as small polarons, while in our tests the electrons' masses of 12 semiconductors were 8% off HSE06's."}, "notes": ["A carrier's mass is the harmonic mean over directions.", "The distance to the next band is the least at one k-point, among the states within 0.1 eV of the edge.", "Coordinates of k are in the reciprocal axes of the conventional cell.", "The remaining notes are on the crystal's structure and ground state.", "The gap in r²SCAN is typically 20 to 30% too narrow, by our tests."], "caution": "The crystal's structure or ground state is in some doubt; see the notes after the results.", "values": {"electron_mass_mₑ": 0.56, "electron_masses_by_direction_mₑ": {"at 11° from [1−10]": 0.49, "at 10° from [111]": 0.56, "at 15° from the normal to the ab plane": 0.65}, "electron_density_of_states_mass_mₑ": 0.55, "effective_density_of_conduction_states_at_300_K_per_cm3": 1e+19, "conduction_bottom_at": "Γ", "distance_to_the_next_conduction_band_eV": 1.0, "hole_mass_mₑ": 4.5, "hole_masses_by_direction_mₑ": {"at 16° from [01−1]": 2.0, "at 19° from [011]": 8.1, "at 9° from the normal to the bc plane": 27}, "hole_density_of_states_mass_mₑ": 6.6, "effective_density_of_valence_states_at_300_K_per_cm3": 4.3e+20, "valence_top_at": "zone-boundary point k = (0.5, 0.5, 0.5)", "distance_to_the_next_valence_band_eV": 0.18}, "structure": {"cell": {"a": 6.384, "b": 6.464, "c": 6.621, "alpha": 75.85, "beta": 60.99, "gamma": 60.75}, "sites": [["Sr", "1a", 0.0281, -0.0275, -0.0132], ["Ca", "1a", 0.8871, 0.4576, 0.4484], ["H", "1a", -0.1093, 0.5753, 0.9981], ["H", "1a", 0.1861, 0.4042, 0.9389], ["B", "1a", 0.3522, 0.9789, 0.3301], ["B", "1a", 0.3779, 0.5693, 0.439], ["B", "1a", 0.4911, 0.1296, 0.5397], ["B", "1a", 0.5918, 0.0258, 0.8785], ["B", "1a", 0.9554, 0.8992, 0.4814], ["O", "1a", 0.0365, 0.5427, 0.0333], ["O", "1a", 0.1063, 0.0323, 0.3193], ["O", "1a", 0.1312, 0.6404, 0.4551], ["O", "1a", 0.2855, 0.1394, 0.497], ["O", "1a", 0.3972, 0.109, 0.8036], ["O", "1a", 0.4733, 0.7298, 0.4053], ["O", "1a", 0.5402, 0.3427, 0.4697], ["O", "1a", 0.5494, 0.0113, 0.1018], ["O", "1a", 0.7475, 0.9305, 0.4293], ["O", "1a", 0.8524, 0.9661, 0.7203], ["Cl", "1a", 0.6253, 0.5113, 0.9138]], "relaxed_in": "r²SCAN", "starting_structure": "a calculated one from the Materials Project"}, "ground_state": {"method": "r²SCAN", "program": "dft", "energy_above_hull_meV_per_atom": 0, "magnetic_order": "none"}, "notes_on_the_results": {"notes": ["The remaining notes are on the crystal's structure and ground state.", "The crystal's relaxation moved far from the starting structure."]}, "run_times": {"this_property": ["r²SCAN single point with band energies, 5 runs (20 atoms, 4×4×4 k-mesh): from 16 s (bands at 239 k-points) to 56 s (bands at 320 k-points) on 16 vCPUs (AMD EPYC), summing to 2.3 min.", "BoltzTraP2, band interpolation and Boltzmann transport (20 atoms, 4 bands, 673 irreducible k-points): 13 s on 4 vCPUs (Intel Xeon).", "Together these used 37 vCPU-minutes."]}}